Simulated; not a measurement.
{"formula": "K2Fe(SO4)2·6H2O", "space_group": "P2_1/c", "property": "band gap", "method": {"name": "HSE06, without phonons or spin–orbit coupling", "program": "dft", "known_error": "In our tests on 44 magnetic insulators of 3d metals, HSE06 missed the measured gap, mostly an edge of absorption, by 0.7 eV on average, and was usually too wide."}, "notes": ["The least direct gap is taken within one spin.", "Excitations within a partly filled d shell can absorb light far below this gap.", "Coordinates of k are in the reciprocal axes of the conventional cell.", "The remaining notes are on the crystal's structure and ground state.", "r²SCAN+U can choose the wrong magnetic order, or give one to a crystal that really has none."], "caution": "The crystal's structure or ground state is in some doubt; see the notes after the results.", "structure": {"cell": {"a": 6.189, "b": 12.144, "c": 8.994, "beta": 103.89}, "sites": [["K", "4e", 0.3425, 0.1579, 0.6339], ["Fe", "2a", 0, 0, 0], ["H", "4e", -0.0781, 0.1036, 0.726], ["H", "4e", -0.0055, 0.1941, 0.8528], ["H", "4e", 0.099, 0.1245, 0.2578], ["H", "4e", 0.3377, 0.5628, 0.3939], ["H", "4e", 0.3327, 0.6471, 0.5267], ["H", "4e", 0.3262, 0.0894, 0.2234], ["S", "4e", 0.2768, 0.633, 0.0868], ["O", "4e", 0.0282, 0.1191, 0.8246], ["O", "4e", 0.0532, 0.669, 0.1017], ["O", "4e", 0.1761, 0.1162, 0.1755], ["O", "4e", 0.2583, 0.5735, 0.9413], ["O", "4e", 0.2987, 0.5703, 0.4933], ["O", "4e", 0.3801, 0.5586, 0.2157], ["O", "4e", 0.4239, 0.7306, 0.093]], "relaxed_in": "r²SCAN+U (U = 2.5 eV on Fe)", "starting_structure": "a measured one from the Crystallography Open Database"}, "values": {"band_gap_eV": 4.33, "gap_type": "between opposite spins", "valence_top_at": "zone-boundary point k = (0, 0.5, 0.5)", "conduction_bottom_at": "Γ", "least_direct_gap_eV": 4.35, "least_direct_gap_at": "Γ", "sizes_of_the_largest_moments_within_atomic_spheres_μB": {"Fe": 3.47}}, "ground_state": {"method": "r²SCAN+U", "program": "dft", "energy_above_hull_meV_per_atom": 0, "band_gap_eV": 3.71, "magnetic_order": "ferromagnetic", "kind_of_order_is_decided_in_this_method": false}, "notes_on_the_results": {"notes": ["The valence top is in the minority spin, and the conduction bottom in the other.", "The remaining notes are on the crystal's structure and ground state.", "The magnetic order is undecided, since the lowest states are too close to rank with confidence."]}, "run_times": {"this_property": ["HSE06 single point with band energies (62 atoms, 12 k-points, bands at 8 k-points, spin-polarised): 91 s on 32 vCPUs (AMD EPYC)."]}}